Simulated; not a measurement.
{"formula": "YPSe3S", "space_group": "P-1", "property": "effective masses", "method": {"name": "r²SCAN+rVV10 without spin–orbit coupling or phonons, as the bare bands' conductivity masses, averaged over each edge's carriers at 300 K", "program": "The DFT code and BoltzTraP2 26.3.1", "known_error": "In our tests against HSE06 with spin–orbit coupling, r²SCAN's mean masses were 8% off for the electrons of 12 semiconductors and 13% off for the holes of nine, which were mostly too light."}, "notes": ["A carrier's mass is the harmonic mean over directions.", "The distance to the next band is the least at one k-point, among the states within 0.1 eV of the edge.", "Coordinates of k are in the reciprocal axes of the conventional cell.", "The remaining notes are on the crystal's structure and ground state.", "The gap in r²SCAN+rVV10 is typically 20 to 30% too narrow, by our tests."], "caution": "The crystal's structure or ground state is in some doubt; see the notes after the results.", "values": {"electron_mass_mₑ": 0.88, "electron_masses_by_direction_mₑ": {"at 19° from a": 0.56, "at 17° from the normal to the ac plane": 0.83, "at 20° from c": 2.3}, "electron_mass_within_layers_mₑ": 0.7, "electron_density_of_states_mass_mₑ": 1.5, "effective_density_of_conduction_states_at_300_K_per_cm3": 4.4e+19, "conduction_bottom_at": "near k = (0.06, 0.02, 0.26)", "distance_to_the_next_conduction_band_eV": 0.53, "hole_mass_mₑ": 1.4, "hole_masses_by_direction_mₑ": {"at 12° from the normal to the ac plane": 0.64, "at 21° from [101]": 2.0, "at 22° from the normal to the bc plane": 35}, "hole_mass_within_layers_mₑ": 1.3, "hole_density_of_states_mass_mₑ": 4.6, "effective_density_of_valence_states_at_300_K_per_cm3": 2.5e+20, "valence_top_at": "Γ", "distance_to_the_next_valence_band_eV": 0.23}, "structure": {"cell": {"a": 6.588, "b": 6.67, "c": 7.165, "alpha": 87.01, "beta": 87.03, "gamma": 85.32}, "sites": [["Y", "2i", 0.2052, 0.2227, 0.0638], ["P", "2i", 0.3025, 0.754, 0.7974], ["Se", "2i", 0.0904, 0.0224, 0.736], ["Se", "2i", 0.3792, 0.7657, 0.0959], ["Se", "2i", 0.4275, 0.2619, 0.3874], ["S", "2i", 0.1156, 0.5235, 0.7722]], "relaxed_in": "r²SCAN+rVV10", "starting_structure": "a calculated one from the Open Quantum Materials Database"}, "ground_state": {"method": "r²SCAN+rVV10", "program": "dft", "energy_above_hull_meV_per_atom": 11, "magnetic_order": "none"}, "notes_on_the_results": {"notes": ["The remaining notes are on the crystal's structure and ground state.", "Another structure of this formula, one from OQMD in space group P-1 too but with its atoms arranged differently, lies 9 meV per atom below the crystal."]}, "run_times": {"this_property": ["r²SCAN+rVV10 single point with band energies, 5 runs (12 atoms, 36 k-points): from 12 s (bands at 91 k-points) to 25 s (bands at 320 k-points) on 16 vCPUs (AMD EPYC), summing to 86 s.", "r²SCAN+rVV10 single point with band energies (12 atoms, 36 k-points, bands at 1 k-point): 13 s on 4 vCPUs (AMD EPYC).", "BoltzTraP2, band interpolation and Boltzmann transport (12 atoms, 4 bands, 609 irreducible k-points): 8 s on 4 vCPUs (AMD EPYC).", "Together these used 24 vCPU-minutes."]}}